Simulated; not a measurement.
{"formula": "NiCu", "space_group": "P6_3/mmc", "property": "surface energy and work function", "of": {"face": "(0 0 0 1)", "terminations": ["Ni, with Cu at 2.05 Å beneath it as cut", "Cu, with Ni at 2.05 Å beneath it as cut"]}, "method": {"name": "r²SCAN on a slab", "program": "dft", "known_error": "In our r²SCAN tests on four faces of Fe and Ni, work functions were 0.25 to 1.0 eV too low, and Fe's mean surface energy matched measurement; other magnets' are untested."}, "notes": ["Those differ slightly, which adds to the error of any difference between the runs, and can by itself fail a check.", "The slab was started in the crystal's magnetic order, and no other was tried at the face.", "The surface stress is rough: in our test on one face of a metal, it went from 0.8 to 1.9 N/m with the mesh and the thickness.", "The moments are sizes, for each element's outermost atoms, however deep those lie. Each is within a sphere whose radius is about 0.4 of its atom's shortest bond, so a change in that bond at the face changes the value by that alone.", "The cut breaks 56.4 Ni–Cu (2.50 Å) bonds per nm², for the two new faces together.", "The slab's two sides differ, so its energy and stress are their means, and any pair of numbers is in the order of the terminations.", "The slab is bare and stoichiometric. A learned potential (PET-OMat) chose its cut and starting positions, from which r²SCAN relaxed it, with its middle held. A reconstruction may have been missed, and no other thickness was tried."], "caution": "The crystal's structure or ground state is in some doubt; see the notes after the results.", "structure": {"cell": {"a": 2.478, "c": 8.193}, "sites": [["Ni", "2c", "1/3", "2/3", 0.25], ["Cu", "2a", 0, 0, 0]], "relaxed_in": "r²SCAN", "starting_structure": "a calculated one from the Alexandria database", "slab": {"atoms": 8, "thickness_A": 16.4, "surface_cell": {"a": 2.48, "b": 2.48, "gamma": 120.0}}}, "values": {"mean_surface_energy_J_per_m2": 1.84, "work_function_eV": [5.21, 4.98], "mean_tensile_surface_stress_averaged_over_directions_N_per_m": 2.1, "outer_atoms_move_out_from_slab_middle_A": [{"Ni": 0.0}, {"Cu": -0.01}], "moment_within_spheres_of_topmost_atoms_μB": [{"Ni": 0.81}, {"Ni": 0.43}], "their_moment_within_spheres_in_the_crystal_μB": [{"Ni": 0.43}, {"Ni": 0.43}]}, "ground_state": {"method": "r²SCAN", "program": "dft", "energy_above_hull_meV_per_atom": 49, "magnetic_order": "antiferromagnetic", "kind_of_order_is_decided_in_this_method": false}, "notes_on_the_results": {"notes": ["The remaining notes are on the crystal's structure and ground state.", "Another structure of this formula, one from the Materials Project in space group R-3m, lies 10 meV per atom below the crystal.", "The magnetic order is undecided, since the lowest states are too close to rank with confidence. DFT often gives a metal weak moments that the real one lacks, so this one's may not be real."]}, "run_times": {"this_property": ["The learned potential PET-OMat, first guess at the structure, which DFT may not use (4 atoms): 9 s on 4 vCPUs (AMD EPYC).", "The learned potential PET-OMat, screening and relaxations of candidate slabs, 3 runs (at most 96 atoms): from 35 s (1 face) to 93 s (14 faces) on 16 vCPUs, summing to 2.8 min.", "r²SCAN relaxation in a fixed cell, 4 runs (spin-polarised, cell with vacuum, 4 steps): from 15 s (8 atoms, 225 k-points) to 4.4 min (40 atoms, 45 k-points) on 16 vCPUs (AMD EPYC), summing to 9.1 min.", "r²SCAN single point, 3 runs (spin-polarised): from 29 s (4 atoms, 3,872 k-points) to 2.0 min (4 atoms, 4,774 k-points) on 4 vCPUs (AMD EPYC), summing to 3.4 min.", "r²SCAN single point, 4 runs (spin-polarised): from 76 s (20 atoms, 154 k-points, cell with vacuum) to 7.1 min (40 atoms, 88 k-points, cell with vacuum) on 16 vCPUs (AMD EPYC), summing to 16 min.", "r²SCAN single point (4 atoms, 4,928 k-points, spin-polarised): 13 min on 4 vCPUs (AMD EPYC).", "Together these used 8.5 vCPU-hours.", "These runs were for 4 cuts of its faces together."]}}